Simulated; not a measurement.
{"formula": "Ba4Cu3SnO9", "space_group": "Pm-3n", "property": "Mössbauer parameters", "of": {"nucleus": "119Sn"}, "method": {"name": "r²SCAN", "program": "dft", "known_error": "In our tests its isomer shifts missed 27 measured ones by 0.12 mm/s on average, and its splittings were typically a quarter off, and too large for tin(II)."}, "notes": ["The parameters are for atoms at rest. Velocities are for the γ ray of 23.87 keV. They are calculated without the U, on the structure and in the magnetic order that r²SCAN+U gave. The splitting has the sign of eQVzz, for the excited level's tabulated quadrupole moment Q of −132 mb (Stone, IAEA, INDC(NDS)-0833, 2021).", "The hyperfine field rests on the calculated magnetic order, leaves out its orbital and dipolar parts, and isn't given as a value. At Sb in Pd₂MnSb it was 15% too large (Phys. Rev. C 13, OSTI 7362589).", "The isomer shift is against CaSnO₃ or SnO₂, from the density at the nucleus by a straight line that is fitted to the measured shifts of 27 sites. How well it ranks similar crystals hasn't been tested.", "Spin–orbit coupling is left out, which can move the gradients at and beside Sn. In our tests it moved some heavy elements' by next to nothing, and Bi's in Bi₂Se₃ by over half.", "The gradients are those of the magnetic state, whose order, uneven filling of the orbitals or slight distortion can give a site a gradient or an asymmetry that the structure's symmetry forbids.", "The remaining notes are on the crystal's structure and ground state.", "In our tests on ten oxides and oxychlorides of divalent Cu, the gap in r²SCAN with a U missed measured ones by 0.4 eV on average, and was from 1.0 too narrow to 0.4 too wide.", "r²SCAN+U can choose the wrong magnetic order, or give one to a crystal that really has none."], "caution": "The crystal's structure or ground state is in some doubt; see the notes after the results.", "values": {"sites": {"Sn": {"isomer_shift_mm_per_s": 0.19, "quadrupole_splitting_mm_per_s": -0.01, "Vzz_1e21_V_per_m2": 0.101, "asymmetry": 0.18, "Vzz_axis": "along ⟨100⟩ (towards a neighbouring O)", "contact_hyperfine_field_T": null}}}, "structure": {"cell": {"a": 7.987}, "sites": [["Ba", "8e", 0.25, 0.25, 0.25], ["Cu", "6b", 0, 0.5, 0.5], ["Sn", "2a", 0, 0, 0], ["O", "6c", 0.25, 0, 0.5], ["O", "12f", 0.2591, 0, 0]], "relaxed_in": "r²SCAN+U (U = 3 eV on Cu)", "starting_structure": "a calculated one from the Materials Project"}, "ground_state": {"method": "r²SCAN+U", "program": "dft", "energy_above_hull_meV_per_atom": 35, "magnetic_order": "antiferromagnetic"}, "notes_on_the_results": {"notes": ["At Sn the calculation gives a contact hyperfine field of size 14.2 T.", "By Löwdin's projections, Sn's valence shell holds 0.76 s and 1.51 p electrons, of which the p orbital along the axis of Vzz holds 0.50 electrons, and the two across it 0.50 each on average. These counts move charge from anions to cations, so they compare only between sites with like neighbours, and to about 0.03 electron. In our tests an imbalance of under 0.2 electron followed the gradient poorly. In a few test crystals an s electron was worth about +3.6 mm/s of shift, and a p electron −0.4.", "The structure's symmetry would allow no gradient at Sn, but the magnetic order, or a distortion too slight to be shown, breaks that symmetry.", "The remaining notes are on the crystal's structure and ground state.", "The electrons with a U may settle in several states, and this is the lowest that a search found in this cell."]}, "run_times": {"this_property": ["r²SCAN single point, 3 runs (34 atoms, spin-polarised): from 71 s (3×3×3 k-mesh) to 5.6 min (5×5×5 k-mesh) on 16 vCPUs (AMD EPYC), summing to 11 min.", "r²SCAN single point with electric field gradients (34 atoms, 5×5×5 k-mesh, spin-polarised): 3.7 min on 16 vCPUs (AMD EPYC).", "Together these used 3.9 vCPU-hours."]}}